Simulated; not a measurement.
{"formula": "V4ZnAlN2", "space_group": "P-6m2", "property": "relaxed structure and formation energy", "method": {"name": "r²SCAN", "program": "dft", "known_error": "On magnetic metals in our tests, it missed measured formation enthalpies by 0.08 eV per atom and volumes by 2% on average. Its competing phases and elements may have used any of our builds. Put on one zero, their energies agreed within 0.13 meV per atom in nine of ten, but about one magnetic run in fifty ended in another state."}, "notes": ["A learned potential took the relaxation's first steps, and DFT finished it. No distortion of lower symmetry was looked for, except any that an order of spins or orbitals brings, so the crystal may be unstable against one.", "The hull is built from a list of measured and predicted phases of these elements, in the same method. Most of those were relaxed by a learned potential and then loosely by DFT, which in a few left the potential's cell as it was.", "In our tests the cohesive energies of 22 transition metals missed by 0.4 eV per atom on average, and a compound carries its elements' errors in proportion.", "The states at the Fermi level are averaged over about 0.1 eV.", "A label such as V1 counts that element's sites, in the structure's order.", "The formation energy is relative to bcc V, hcp Zn, fcc Al and N₂ molecules.", "Our list of phases has no other structure of this formula, so none was compared.", "r²SCAN can give a metal moments that are too large, or that the real one lacks, and can choose the wrong order."], "structure": {"cell": {"a": 2.859, "c": 13.157}, "sites": [["V", "2g", 0, 0, 0.335], ["V", "2h", "1/3", "2/3", 0.164], ["Zn", "1a", 0, 0, 0], ["Al", "1d", "1/3", "2/3", 0.5], ["N", "2i", "2/3", "1/3", 0.2486]], "relaxed_in": "r²SCAN", "before_relaxation": {"source": "a calculated one from the Open Quantum Materials Database", "space_group": "P-6m2", "cell": {"a": 2.875, "c": 13.006}, "sites": [["V", "2g", 0, 0, 0.3348], ["V", "2h", "1/3", "2/3", 0.166], ["Zn", "1a", 0, 0, 0], ["Al", "1d", "1/3", "2/3", 0.5], ["N", "2i", "2/3", "1/3", 0.2489]]}}, "values": {"formation_energy_eV_per_atom": -0.827, "energy_above_hull_meV_per_atom": 71, "cohesive_energy_eV_per_atom": 4.99, "band_gap_eV": 0.0, "states_at_fermi_level_per_eV_per_atom": 0.4, "unenhanced_sommerfeld_coefficient_mJ_per_K2_per_mol_of_atoms": 0.94, "density_g_per_cm3": 5.78, "volume_Å3_per_atom": 11.64, "magnetic_order": "antiferromagnetic", "kind_of_order_is_decided_in_this_method": true, "net_moment_μB_per_formula_unit": 0.0, "dimensions_of_bonding": 3, "is_polar": false, "nearest_neighbours_Å": {"V–N": 1.99, "V–Zn": 2.72, "V–Al": 2.73}, "neighbours": {"V1": "3 N at 2.00 Å, 3 Al at 2.73 Å and 9 V (3 at 2.79 and 6 at 2.86 Å)", "V2": "3 N at 1.99 Å, 3 Zn at 2.72 Å and 9 V (3 at 2.79 and 6 at 2.86 Å)", "Zn": "6 V at 2.72 Å and 6 Zn at 2.86 Å [anticuboctahedron]", "Al": "6 V at 2.73 Å and 6 Al at 2.86 Å [anticuboctahedron]", "N": "6 V (3 at 1.99 and 3 at 2.00 Å) [NV₆ octahedron]"}, "lowest_mixture_of_other_formulas": [{"formula": "V3Zn2N", "space_group": "P4_132", "share_of_atoms": 0.375, "formation_energy_eV_per_atom": -0.646, "structure_is_from": "the Materials Project"}, {"formula": "V2N", "space_group": "P-31m", "share_of_atoms": 0.3, "formation_energy_eV_per_atom": -1.094, "structure_is_from": "the Materials Project"}, {"formula": "AlN", "space_group": "P6_3mc", "share_of_atoms": 0.175, "formation_energy_eV_per_atom": -1.631, "structure_is_from": "the Materials Project"}, {"formula": "V3Al", "space_group": "Fm-3m", "share_of_atoms": 0.15, "formation_energy_eV_per_atom": -0.278, "structure_is_from": "our own calculations"}], "energy_above_that_mixture_meV_per_atom": 71}, "notes_on_the_results": {"notes": ["Through its 3 N, each V shares edges with 3 V, and corners with 9 V (V–N–V 91 to 179°). That count leaves out Zn and Al."]}, "run_times": {"relaxation_and_ground_state": ["The learned potential PET-OMat, first guess at the structure, which DFT may not use (8 atoms): 12 s on 4 vCPUs (AMD EPYC).", "r²SCAN single point, 17 runs: from 6 s (8 atoms, 432 k-points, light settings) to 32 s (8 atoms, 432 k-points, spin-polarised, light settings) on 4 vCPUs (AMD EPYC), summing to 5.7 min.", "r²SCAN single point, 8 runs (16 atoms, spin-polarised): from 10 s (216 k-points, light settings) to 26 s (648 k-points) on 16 vCPUs (AMD EPYC), summing to 2.2 min.", "r²SCAN relaxation, 4 runs: from 12 s (8 atoms, 1,296 k-points, 6 steps) to 24 s (16 atoms, 240 k-points, spin-polarised, 6 steps) on 16 vCPUs (AMD EPYC), summing to 65 s.", "r²SCAN relaxation (8 atoms, 507 k-points, 7 steps): 25 s on 4 vCPUs (AMD EPYC).", "r²SCAN single point with band energies (16 atoms, 648 k-points, bands at 240 k-points, spin-polarised): 52 s on 16 vCPUs (AMD EPYC).", "Together these used 91 vCPU-minutes."]}}